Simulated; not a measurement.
{"formula": "C12H19NO6", "space_group": "P2_1", "property": "orbital make-up of the electronic states", "method": {"name": "r²SCAN+rVV10, with Löwdin's projections of the states", "program": "our DFT code", "known_error": "In our tests on 61 crystals, our DFT code and VASP agreed within 0.05 eV on a centre and 1 point on a share nine times in ten, but another choice of orbitals often changes a share by 10 to 60% of itself, and typically moves a centre by 0.1 eV, or by 0.3 for an early metal's d and 0.7 for a metal's p."}, "notes": ["Our DFT code projects the states on free atoms' orbitals, made orthogonal by Löwdin's method, and our own script averages over energy, so counts and shares are approximate.", "A shell's centre is the mean energy of the middle 80% of its filled states, over all its element's atoms, and its marks are the means around their 10% and 90% points. Its count includes its share of the bonds, so a formally empty shell has one too.", "What a shell has below the lowest energy that is counted, as in the 2s bands of N, O and F, is left out, so its count can be short.", "Energies are from the valence-band top, and states are counted down to −12 eV. A shell may have gaps between its marks, so its centre is a mean and needn't be a level. Weight in a distant band can pull a mark far out, and the centre too.", "The shares of the highest filled and the lowest empty state are means over any states that are degenerate with them. Those within 0.3 eV can differ, since a flatter band nearby can outweigh that state.", "The rest of the states lies in shells that aren't named, such as most elements' outer s, or in no orbital, as between the atoms.", "The remaining notes are on the crystal's structure and ground state.", "In a crystal of molecules, the gap in r²SCAN+rVV10 was typically 35 to 45% narrower than by G₀W₀ in our tests."], "structure": {"cell": {"a": 9.646, "b": 6.077, "c": 11.425, "beta": 111.85}, "sites": [["C", "2a", 0.0115, 0.0185, 0.1097], ["C", "2a", 0.0515, 0.8428, 0.1991], ["C", "2a", 0.0688, 0.2062, 0.8334], ["C", "2a", 0.1038, 1, 0.781], ["C", "2a", 0.131, 0.4784, 0.9702], ["C", "2a", 0.159, 0.6877, 0.5868], ["C", "2a", 0.252, 0.5209, 0.547], ["C", "2a", 0.2629, 0.8668, 0.6659], ["C", "2a", 0.3792, 0.7539, 0.7801], ["C", "2a", 0.376, 0.4787, 0.4065], ["C", "2a", 0.429, 0.9477, 0.1542], ["C", "2a", 0.4637, 0.5784, 0.7369], ["H", "2a", 0.0284, 0.1732, 0.5639], ["H", "2a", -0.0002, 0.9125, 0.729], ["H", "2a", 0.0785, 0.158, 0.1052], ["H", "2a", 0.11, 0.596, 0.6452], ["H", "2a", 0.1532, 0.8216, 0.2806], ["H", "2a", 0.1689, 0.8935, 0.86], ["H", "2a", 0.2081, 0.5615, 0.0518], ["H", "2a", 0.182, 0.3831, 0.4965], ["H", "2a", 0.252, 0.1773, 0.7275], ["H", "2a", 0.2883, 0.3704, 0.3442], ["H", "2a", 0.3207, 0.9408, 0.6092], ["H", "2a", 0.324, 0.6718, 0.8366], ["H", "2a", 0.3492, 0.0597, 0.0885], ["H", "2a", 0.3672, 0.8321, 0.1902], ["H", "2a", 0.4229, 0.576, 0.35], ["H", "2a", 0.4646, 0.3782, 0.4729], ["H", "2a", 0.4734, 0.1809, 0.8773], ["H", "2a", 0.5012, 0.8764, 0.9455], ["H", "2a", 0.4718, 0.161, 0.3118], ["O", "2a", 0.0479, 0.784, 0.4828], ["O", "2a", 0.1817, 0.2887, 0.9368], ["O", "2a", 0.3151, 0.628, 0.4701], ["O", "2a", 0.363, 0.4233, 0.6541], ["O", "2a", 0.4836, 0.9109, 0.8564], ["O", "2a", 0.4943, 0.3314, 0.9114], ["N", "2a", 0.1813, 0.0479, 0.6949]], "relaxed_in": "r²SCAN+rVV10", "starting_structure": "a measured one from the Crystallography Open Database"}, "values": {"filled_shells": {"C 2p": {"electrons_per_atom": 2.6, "centre_eV": -5.46, "lower_mark_eV": -9.2, "upper_mark_eV": -1.4}, "H 1s": {"electrons_per_atom": 0.6, "centre_eV": -5.73, "lower_mark_eV": -9.4, "upper_mark_eV": -2.2}, "O 2p": {"electrons_per_atom": 4.5, "centre_eV": -4.37, "lower_mark_eV": -8.7, "upper_mark_eV": -1.3}, "N 2p": {"electrons_per_atom": 3.7, "centre_eV": -4.18, "lower_mark_eV": -8.7, "upper_mark_eV": -0.3}}, "shares_within_0.3_eV_of_the_valence_band_top_percent": {"C 2p": 71, "N 2p": 18, "O 2p": 5, "H 1s": 4, "the rest": 2}, "shares_within_0.3_eV_of_the_conduction_band_bottom_percent": {"C 2p": 71, "O 2p": 13, "H 1s": 4, "N 2p": 1, "the rest": 10}, "shares_of_the_highest_filled_state_percent": {"C 2p": 83, "N 2p": 9, "O 2p": 4, "H 1s": 3, "the rest": 1}, "shares_of_the_lowest_empty_state_percent": {"C 2p": 69, "O 2p": 12, "H 1s": 6, "N 2p": 1, "the rest": 12}}, "ground_state": {"method": "r²SCAN+rVV10", "program": "our DFT code", "energy_above_hull_meV_per_atom": 230, "magnetic_order": "none"}, "run_times": {"this_property": ["Our DFT code, r²SCAN+rVV10 single point with density of states (76 atoms, 36 k-points, 378-point k-mesh for the density of states): 2.9 min on 16 vCPUs (AMD EPYC)."]}}